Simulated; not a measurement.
{"formula": "Ca3Zn4Ge2", "space_group": "C2/m", "property": "electric field gradients and quadrupole couplings", "method": {"name": "r²SCAN", "program": "dft", "known_error": "In our tests on 74 crystals, 83 quadrupole couplings of various elements lay typically 10% from the measured ones, and within 25% four times in five, though small ones can be far off."}, "notes": ["The gradients are for atoms at rest. Vzz is the tensor's principal value of largest size. A coupling is the size of eQVzz/h, for the isotope's tabulated quadrupole moment Q (Stone, IAEA, INDC(NDS)-0833, 2021). A site's number counts its element's sites in the structure's order."], "caution": "Some of these results are doubtful; see the notes after them.", "structure": {"cell": {"a": 10.932, "b": 4.295, "c": 8.538, "beta": 106.7}, "sites": [["Ca", "2a", 0, 0, 0], ["Ca", "4i", 0.3293, 0, 0.3394], ["Zn", "4i", 0.0482, 0, 0.3847], ["Zn", "4i", 0.2778, 0, 0.9428], ["Ge", "4i", 0.3929, 0, 0.7279]], "relaxed_in": "r²SCAN", "starting_structure": "a calculated one from the Alexandria database"}, "values": {"sites": {"Ca1": {"Vzz_1e21_V_per_m2": 0.67, "asymmetry": 0.12, "isotope": "43Ca", "quadrupole_coupling_size_MHz": 0.662, "highest_NQR_line_MHz": 0.142}, "Ca2": {"Vzz_1e21_V_per_m2": -0.33, "asymmetry": 0.82, "isotope": "43Ca", "quadrupole_coupling_size_MHz": 0.321, "highest_NQR_line_MHz": 0.064}, "Zn1": {"Vzz_1e21_V_per_m2": 9.4, "asymmetry": 0.3, "Vzz_axis": "at 88° to its shortest bond (to Zn)", "isotope": "67Zn", "quadrupole_coupling_size_MHz": 27.7, "highest_NQR_line_MHz": 8.17}, "Zn2": {"Vzz_1e21_V_per_m2": 9.16, "asymmetry": 0.34, "Vzz_axis": "at 88° to its shortest bond (to Zn)", "isotope": "67Zn", "quadrupole_coupling_size_MHz": 27.0, "highest_NQR_line_MHz": 7.94}, "Ge": {"Vzz_1e21_V_per_m2": 2.88, "asymmetry": 0.05, "isotope": "73Ge", "quadrupole_coupling_size_MHz": 13.7, "highest_NQR_line_MHz": 2.28}}}, "ground_state": {"method": "r²SCAN", "program": "dft", "energy_above_hull_meV_per_atom": 20, "magnetic_order": "none"}, "notes_on_the_results": {"notes": ["At Ca1, Ca2 and Ge, a coarser mesh of k-points may change the gradient by up to a quarter, or by 0.04 × 10²¹ V/m² where it is small.", "Where the asymmetry is near 1, Vzz's sign and axis say little."]}, "run_times": {"this_property": ["r²SCAN single point with electric field gradients, 2 runs (9 atoms): 21 s (960 k-points) and 38 s (2,304 k-points) on 16 vCPUs (AMD EPYC)."]}}